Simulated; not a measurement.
{"step": "Al(CH3CH(CH2)CH3)2(EtCp)* → Al(CH3CH(CH2)CH3)2* + (EtCp)*", "abbreviations": {"CH3CH(CH2)CH3": "isobutyl, C4H9", "EtCp": "ethylcyclopentadienyl, C7H9"}, "face": "IrAl(110)", "about": "Part of a network of reactions for the thermal atomic layer deposition of IrAl on itself. The slab was cut from the crystal at rev-vdW-DF2's lattice (a = 3.006 Å), and is 6.5 Å thick, with its lowest 50% of atoms held and Al and Ir outermost. In rev-vdW-DF2 it had the lowest surface energy, by only 1 to 3%, of 8 endings of 5 low-index faces that aren't polar, each in its smallest cell, at chemical potentials midway between those of the film's equilibria with its two neighbouring solids. In rev-vdW-DF2's tests of this slab with Cl, CO and an adatom, a finer k-mesh than the energies' moved an energy of adsorption by up to 0.04 eV (2.2%), a wider cell (where the site was the same) by 0.02 eV (1.0%), and more held layers by 0.08 eV (4.1%), where the percentages are of those energies' mean size.", "method": "Plane-wave PAW DFT in our DFT code. rev-vdW-DF2 made the structures and vibrations, from starts that learned potentials proposed, and r²SCAN+rVV10, optB88-vdW and RPBE are single points on those structures. optB88-vdW is close kin to rev-vdW-DF2, so their agreement shows little, and RPBE has no dispersion, so it binds large fragments too weakly. A star marks what is adsorbed. Each fragment is alone in its cell on a clean face, where a film that grows is crowded and rough. Energies are electronic, with no zero-point energy unless they say so. The slab is Al56Ir56, with its lowest 56 atoms held, in a cell of 1.79 nm² by 27.5 Å, with a dipole correction. Its k-mesh is 2×2 shifted for structures and 2×2 shifted for energies, which are extrapolated from a Gaussian smearing of 0.2 eV. Each energy had a search for lower electronic states. rev-vdW-DF2's also tested for a magnet, and the other methods have spin only where it found one. Wavenumbers are with the slab held still, so by the reduced mass the stretch of a bond to one of its atoms is too low, by up to about half where that atom is much the lighter. Reactants and products are each at their lowest found, and apart, from runs that aren't among those timed here. Free molecules and solids were relaxed in rev-vdW-DF2 too, in cells and meshes of their own, and each method has one cutoff for them and the slab. Atoms count as bonded within 1.22 times the sum of their covalent radii plus 0.1 Å, and hollows of different stacking aren't told apart.", "search": "The learned potential PET-MAD began 32 scans, and refined the lowest, which it also tried at 24 other places. Another learned potential climbed from 32 copies of the lowest tops. DFT tried 3 of the lowest paths, and a lower one may exist. Moves between sites and conformers are taken to be faster than the step. One calculator jumped between all these structures, which is the likely cause of any warning on its trajectory's energy.", "known_errors": ["Against 15 barriers of small molecules on Ru, Rh, Ir and NiAl, derived from measurements (three are those of functionals that match molecular beams, one of them RPBE), the mean absolute error was 0.41 eV (46% of the mean size) in rev-vdW-DF2, 0.50 (55%) in r²SCAN+rVV10, 0.35 (39%) in optB88-vdW and 0.16 (18%) in RPBE. On average rev-vdW-DF2 put the 7 from the gas 0.56 eV (77%) too low, the 5 splittings on the surface 0.29 eV (31%) too low and the 3 recombinations 0.28 eV (22%) too high. In rev-vdW-DF2, 29 differences between them of over 0.2 eV (0.87 on average) were 58% off, and 86% had the right sign. So rev-vdW-DF2 missed our pass mark (0.2 eV and 25%, with differences under 50% off and 85% right in sign). RPBE met it. Trends between faces are barely tested. No measured case had a halogen, a precursor or a large ligand, or was on Mo or a silicide.", "In all 26 whole reactions that were checked against tabulated enthalpies (of metal halides, carbonyls and RuO₄), all four methods put the way from the gaseous precursor to the film too far uphill, by a mean 1.6 to 1.9 eV a molecule (47% to 57% of the mean size). Their spread doesn't show this error, and how it's shared among the steps is unknown.", "A random 162 steps were searched again on PET-MAD alone, about three times as hard and from another seed. In rev-vdW-DF2 its top was over 0.1 eV lower (about 14% of a typical barrier) in 24, and that much higher in 11. Only 10 of the lower ones were converged saddles that lead to the products, and those were at most 0.5 eV lower.", "As a test of the program alone, VASP made r²SCAN+rVV10 single points on the same structures for 1099 steps of smaller fragments without spin. Its barriers differed from our DFT code's by a mean 0.004 eV (0.6% of their mean size), and by at most 0.03."], "outcome": "In DFT a rough band between a minimum of the reactants and one of the products showed no saddle above both, so the top is the highest minimum on it.", "top_above_the_reactants_eV": {"rev-vdW-DF2": 0.53, "r²SCAN+rVV10": 0.77, "optB88-vdW": 0.34, "RPBE": 0.1, "range": "0.67 eV, 154% of their mean size (0.43 eV without RPBE)"}, "top_above_the_free_molecule_eV": {"rev-vdW-DF2": -2.83, "r²SCAN+rVV10": -3.2, "optB88-vdW": -2.77, "RPBE": -0.41, "range": "2.79 eV, 121% of their mean size (0.43 eV without RPBE)", "signs": "agree"}, "reaction_energy_eV": {"rev-vdW-DF2": -0.14, "r²SCAN+rVV10": 0.03, "optB88-vdW": -0.32, "RPBE": -0.42, "range": "0.45 eV, 198% of their mean size (0.35 eV without RPBE)", "signs": "too near zero to tell"}, "rates": {"about": "By transition-state theory, at kT/h over the highest in free energy of the top and the two sides, with no tunnelling, diffusion or count of equivalent paths. Where two fragments meet, a constant is per site, and is to be multiplied by both coverages. The adsorbate's atoms vibrate harmonically on a rigid slab, with imaginary modes and those under 50 cm⁻¹ raised to that, which understates the entropy of what is loosely bound.", "°C": [200, 300, 400], "forward": {"rev-vdW-DF2_zero_point_change_to_the_top_eV": -0.01, "rev-vdW-DF2_prefactor_over_the_top_at_300_°C_per_s": "2.3e+14", "log10_rate_constant_per_s": {"rev-vdW-DF2": [8.6, 9.8, 10.5], "r²SCAN+rVV10": [6.1, 7.7, 8.8], "optB88-vdW": [10.6, 11.4, 11.9], "RPBE": [13.0, 13.1, 13.1], "range": [6.9, 5.4, 4.3], "range_without_RPBE": [4.5, 3.7, 3.1]}}, "backward": {"rev-vdW-DF2_zero_point_change_to_the_top_eV": 0.08, "rev-vdW-DF2_prefactor_over_the_top_at_300_°C_per_s": "1.2e+13", "log10_rate_constant_per_s": {"rev-vdW-DF2": [5.0, 6.4, 7.5], "r²SCAN+rVV10": [4.4, 6.0, 7.1], "optB88-vdW": [5.1, 6.6, 7.6], "RPBE": [6.4, 7.4, 8.1], "range": [2.0, 1.4, 1.0], "range_without_RPBE": [0.7, 0.6, 0.5]}}, "from_the_gas": {"about": "Of an ideal gas that is trapped at every collision, and then either leaves or takes this step, on 15 sites a nm².", "collisions_per_site_and_s_at_10_Pa": [5300.0, 4800.0, 4400.0], "log10_chance_per_collision": {"rev-vdW-DF2": [0.0, 0.0, 0.0], "r²SCAN+rVV10": [0.0, 0.0, 0.0], "optB88-vdW": [0.0, 0.0, 0.0], "RPBE": [-3.2, -4.1, -4.7], "range": [3.2, 4.1, 4.7], "range_without_RPBE": [0.0, 0.0, 0.0]}}}, "in_rev-vdW-DF2": {"apart": {"Al(CH3CH(CH2)CH3)2(EtCp)*": "Al to 1 Al and 2 Ir; C to 1 Ir (×5); C to 1 Al", "Al(CH3CH(CH2)CH3)2*": "Al to 1 Ir", "(EtCp)*": "C to 1 Ir (×3)"}, "along_the_path": {"before": {"eV_against_the_top_on_the_structures_mesh": -0.1, "parting_Al1–C36_Å": 2.35, "bonded": "Al to 1 Al and 1 Ir; C to 1 Ir (×4); C to 1 Al"}, "top": {"eV_against_the_top_on_the_structures_mesh": 0.0, "parting_Al1–C36_Å": 3.36, "bonded": "Al to 1 Ir; C to 1 Ir (×4); C to 1 Al"}, "after": {"eV_against_the_top_on_the_structures_mesh": 0.0, "parting_Al1–C36_Å": 3.36, "bonded": "Al to 1 Ir; C to 1 Ir (×4); C to 1 Al"}}, "at_the_top": {"bonds_to_the_slab_Å": {"Al1–Ir(s)": [2.46], "C35–Ir(s)": [2.3], "C36–Al(s)": [2.06], "C38–Ir(s)": [2.23], "C40–Ir(s)": [2.25], "C42–Ir(s)": [2.23]}, "own_bonds_Å": {"Al1–C2": 2.01, "C2–C5": 1.54, "C5–C7": 1.53, "C5–C11": 1.53, "Al1–C15": 2.0, "C15–C18": 1.54, "C18–C20": 1.53, "C18–C24": 1.53, "C28–C32": 1.52, "C32–C35": 1.52, "C35–C36": 1.5, "C36–C38": 1.5, "C38–C40": 1.44, "C35–C42": 1.45, "C40–C42": 1.5}, "bader_charge_e": -0.22, "bader_charges_e": {"Al1": 2.1, "C2": -0.66, "C5": 0.07, "C7": 0.02, "C11": 0.02, "C15": -0.68, "C18": 0.08, "C20": 0.03, "C24": 0.02, "C28": 0.01, "C32": 0.05, "C35": -0.08, "C36": -0.5, "C38": -0.11, "C40": -0.18, "C42": -0.16}, "work_function_eV": {"clean": 5.18, "with_it": 4.57}, "d_band_centre_of_the_bonded_atoms_when_clean_eV": -1.7, "largest_move_of_a_slab_atom_Å": 0.27, "wavenumbers_cm-1": "17 28 37 53 60 70 72 80 81 102 120 128 139 162 170 179 208 229 237 242 244 245 262 284 302 330 346 350 376 381 390 410 418 437 559 569 582 587 619 633 668 742 748 780 788 813 828 838 887 894 898 917 926 930 936 937 939 945 961 975 997 1023 1029 1035 1045 1053 1097 1137 1140 1146 1160 1169 1178 1185 1214 1240 1265 1292 1296 1299 1300 1308 1318 1343 1347 1347 1356 1362 1364 1374 1388 1404 1420 1423 1430 1432 1434 1439 1443 1443 1450 1455 2725 2773 2844 2860 2871 2874 2882 2892 2906 2913 2917 2925 2933 2955 2963 2966 2972 2979 2988 2989 2991 2994 3011 3019 3048 3057 3118", "structure_Å": "Al1 0.00 0.00 2.23; C2 -1.63 0.41 3.34; H3 -2.46 -0.21 2.96; H4 -1.45 0.09 4.38; C5 -2.04 1.89 3.33; H6 -2.23 2.20 2.28; C7 -3.37 2.12 4.07; H8 -3.65 3.19 4.05; H9 -3.28 1.81 5.12; H10 -4.18 1.55 3.61; C11 -0.94 2.80 3.87; H12 -1.23 3.86 3.81; H13 0.00 2.69 3.31; H14 -0.72 2.58 4.93; C15 1.78 -0.16 3.14; H16 2.48 -0.64 2.43; H17 2.16 0.89 3.19; C18 1.93 -0.82 4.53; H19 1.33 -1.74 4.56; C20 1.44 0.10 5.65; H21 1.55 -0.38 6.63; H22 0.39 0.38 5.52; H23 2.03 1.04 5.66; C24 3.40 -1.21 4.77; H25 3.76 -1.90 3.99; H26 3.53 -1.71 5.74; H27 4.04 -0.32 4.75; C28 -2.14 -6.58 3.10; H29 -1.31 -7.20 3.47; H30 -2.98 -6.68 3.81; H31 -2.48 -7.01 2.13; C32 -1.75 -5.12 2.95; H33 -1.51 -4.72 3.96; H34 -2.63 -4.52 2.62; C35 -0.55 -4.78 2.09; C36 -0.07 -3.36 2.14; H37 -0.46 -2.76 2.98; C38 1.42 -3.43 2.01; H39 2.06 -2.69 2.48; C40 1.83 -4.81 1.92; H41 2.76 -5.18 2.37; C42 0.59 -5.66 1.94; H43 0.63 -6.65 2.39; Ir(s) -0.34 -0.23 -0.19; Ir(s) -0.37 -5.53 -0.07; Al(s) -0.46 -2.76 0.20; Ir(s) 2.06 -3.82 -0.09"}}, "notes": ["Whatever has over nine atoms other than H is in a wider cell than the rest. Each energy is taken against its own cell's clean slab.", "Another path has a saddle in rev-vdW-DF2, at +0.60 eV from this top.", "No barrier was sought between the gas and its adsorbed state."], "notes_on_the_results": {"doubts": ["Al(CH3CH(CH2)CH3)2(EtCp)* has a ring that lies on the slab, and holds its Al by only one carbon, so it's well on the way to splitting."]}, "run_times": ["a search for a fragment's poses with the learned potential PET-MAD (155 atoms): 2,405 s on 16 vCPUs (AMD EPYC).", "a search for a step's saddles with the learned potential PET-MAD (155 atoms): 3,464 s on 16 vCPUs (Intel Xeon).", "rev-vdW-DF2 search for a saddle and its ends in our DFT code, with the learned potential PET-MAD choosing the steps, 2 runs (155 atoms): 1,037 to 4,194 s each on 16 vCPUs (AMD EPYC).", "rev-vdW-DF2 relaxation of a slab in our DFT code (112 atoms): 81 s on 16 vCPUs (AMD EPYC).", "rev-vdW-DF2 single point on a slab in our DFT code, with a search for lower electronic states, 3 runs (112 to 155 atoms): 55 to 534 s each on 16 vCPUs (AMD EPYC, Intel Xeon).", "r²SCAN+rVV10 single point on a slab in our DFT code, with a search for lower electronic states, 2 runs (112 to 155 atoms): 202 to 203 s each on 16 vCPUs (AMD EPYC).", "optB88-vdW single point on a slab in our DFT code, with a search for lower electronic states, 2 runs (112 to 155 atoms): 88 to 152 s each on 16 vCPUs (AMD EPYC, Intel Xeon).", "RPBE single point on a slab in our DFT code, with a search for lower electronic states, 2 runs (112 to 155 atoms): 48 to 230 s each on 16 vCPUs (AMD EPYC, Intel Xeon).", "searches for saddles and their ends with a learned potential, and not DFT (155 atoms): 38 s on one shared H100.", "rev-vdW-DF2 force constants of an adsorbate by finite differences in our DFT code, 8 runs (155 atoms): 858 to 4,797 s each on 16 vCPUs (AMD EPYC, Intel Xeon)."]}